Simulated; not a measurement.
{"formula": "Hf2ON2", "space_group": "P1", "property": "point defect", "of": {"defect": "C on N's site", "site": ["N", "1a", 0.9758, 0.2032, 0.9232]}, "method": {"name": "HSE06 supercell at one k-point, with the atoms held where r²SCAN left them after a search in PBEsol, and corrected for its size", "program": "VASP 6.6.1, with our DFT code for the band gap and the permittivities, and pydefect 0.10.1 for the correction"}, "notes": ["Charges from +1 to −1 were calculated, in a supercell of 80 atoms whose images lie 10.0 Å apart. There, at one mean-value k-point, away from Γ, VASP relaxed eleven defect structures with PBEsol, and then, with r²SCAN, the best at each charge that the defect held. A relaxation stops, often at its first step in the second functional, once it is predicted to gain under 4 meV more in the first or 8 meV in the second, and that gain is counted. One that runs out of steps may have up to 50 meV left. The size correction (after Kumagai and Oba) uses a static permittivity of 23 to 25 by axis. Of three sites it is on the one that is lowest at a charge of −1, by 0.02 and 0.02 eV in PBEsol. Its other charges were started only there, and on another site its levels may differ. Of the 16 sites that N has, only three were calculated.", "VASP then ran HSE06 on four of the defect's structures and on the perfect cell, with the atoms held. Those are the states that were stable in r²SCAN or might become so, and the hybrid hasn't tested any other charge. The valence-band top is the perfect cell's highest level, moved by r²SCAN's step from its k-point to the true top, and the gap of 3.2 eV is HSE06's by our DFT code. These values leave out spin–orbit coupling, which hardly changes the ground state's gap.", "Each charge's spin was chosen at a k-point that splits degenerate levels, and in PBEsol unless another came close there, so a higher one may be the true one. Only the nearest neighbours are listed, so longer bonds may be left out.", "The remaining notes are on the crystal's structure and ground state.", "The gap in r²SCAN is typically 20 to 30% too narrow, by our tests."], "caution": "Some of these results are doubtful; see the notes after them.", "values": {"host_band_gap_eV": 3.17, "stable_charges": [1, 0, -1], "transition_levels": [{"charges": "+1/0", "above_valence_band_eV": 0.79, "below_conduction_band_eV": 2.38}, {"charges": "0/-1", "above_valence_band_eV": 1.23, "below_conduction_band_eV": 1.94}]}, "structure": {"cell": {"a": 8.689, "b": 8.705, "c": 8.704, "alpha": 109.6, "beta": 109.45, "gamma": 109.24}, "sites": [["Hf", "1a", 0, 0, 0], ["Hf", "1a", 0.0036, 0.509, 0.5024], ["Hf", "1a", 0.0485, 0.2622, 0.7332], ["Hf", "1a", 0.2193, 0.4714, 0.1884], ["Hf", "1a", 0.2426, 0.21, 0.4716], ["Hf", "1a", 0.2614, 0.7278, 0.9696], ["Hf", "1a", 0.2842, 0.9717, 0.7633], ["Hf", "1a", 0.4716, 0.1842, 0.2251], ["Hf", "1a", 0.4976, 0.427, 0.9391], ["Hf", "1a", 0.5028, 0.9376, 0.4332], ["Hf", "1a", 0.5329, 0.755, 0.7152], ["Hf", "1a", 0.7135, 0.4679, 0.6879], ["Hf", "1a", 0.7543, 0.712, 0.4826], ["Hf", "1a", 0.7638, 0.2411, 0.983], ["Hf", "1a", 0.7929, 0.9817, 0.2628], ["Hf", "1a", 0.966, 0.6921, 0.2267], ["O", "1a", 0.2181, 0.737, 0.2147], ["O", "1a", 0.2675, 0.2728, 0.2509], ["O", "1a", 0.4764, 0.4942, 0.7071], ["O", "1a", 0.5198, 0.995, 0.7045], ["O", "1a", 0.7063, 0.6915, 0.2039], ["O", "1a", 0.7351, 0.9845, 0.0087], ["O", "1a", 0.7841, 0.9939, 0.5165], ["O", "1a", 0.9798, 0.4867, 0.7519], ["N", "1a", 0.0088, 0.2545, 0.4631], ["N", "1a", 0.023, 0.7732, 0.5079], ["N", "1a", 0.0232, 0.9498, 0.2317], ["N", "1a", 0.2067, 0.9504, 0.9643], ["N", "1a", 0.2442, 0.1803, 0.7019], ["N", "1a", 0.2885, 0.71, 0.7361], ["N", "1a", 0.2988, 0.4987, 0.9874], ["N", "1a", 0.4777, 0.6789, 0.4401], ["N", "1a", 0.4879, 0.1847, 0.4888], ["N", "1a", 0.5248, 0.9567, 0.2013], ["N", "1a", 0.5279, 0.2348, 0.0209], ["N", "1a", 0.7202, 0.4496, 0.4306], ["N", "1a", 0.7634, 0.4649, 0.9413], ["N", "1a", 0.7921, 0.7531, 0.7483], ["N", "1a", 0.9758, 0.2032, 0.9232], ["N", "1a", 0.9959, 0.4529, 0.2464]], "relaxed_in": "r²SCAN", "starting_structure": "a calculated one from the Materials Project"}, "ground_state": {"method": "r²SCAN", "program": "our DFT code", "energy_above_hull_meV_per_atom": 0, "magnetic_order": "none"}, "notes_on_the_results": {"notes": ["As the Fermi level rises through the gap, the defect's charge goes from +1 to 0, then −1. (+1/0) lies 0.79 eV above the valence-band top and 2.38 eV below the conduction-band bottom. (0/−1) lies 1.23 eV above the valence-band top and 1.94 eV below the conduction-band bottom.", "Counting from the valence-band top, the study from r²SCAN's energies, in the same gap, has (+1/0) at 0.83 eV; (0/−1) at 1.26 eV.", "At a charge of −1, it has 4 Hf at 2.11 to 2.25 Å, where N had 4 Hf at 2.11 to 2.27 Å. At a charge of 0, with one unpaired electron and 50% of the atoms' spin on one C, it has 4 Hf at 2.16 to 2.36 Å, where N had 4 Hf at 2.11 to 2.27 Å. At a charge of +1, with two unpaired electrons and 50% of the atoms' spin on one C, it has 4 Hf at 2.22 to 2.39 Å, where N had 4 Hf at 2.11 to 2.27 Å.", "HSE06 often makes so wide a gap too narrow, by a few tenths of an eV or, in the widest, by over 2 eV, so levels may lie further from one edge or both than is given, and one just inside the true gap may be missed.", "Another form of this crystal is 2 meV per atom lower, so this one may be unstable to a distortion that this supercell can't hold."], "on_the_method": {"known_error": "Only two deep acceptors' levels were checked, which were 0.06 and 0.13 eV deeper than measured."}}, "run_times": {"this_property": ["Our DFT code, r²SCAN single point (40 atoms, 3×3×3 k-mesh): 23 s on 16 vCPUs (AMD EPYC).", "Our DFT code, HSE06 single point with band energies (40 atoms, 3×3×3 k-mesh, bands at 1 k-point): 13 min on 32 vCPUs (Intel Xeon).", "Our DFT code, r²SCAN single point with band energies (40 atoms, 48 k-points, bands at 4 k-points): 51 s on 16 vCPUs (AMD EPYC).", "Our DFT code, r²SCAN DFPT Γ-point phonons, permittivity and Born charges with their ground state (40 atoms, 3×3×3 k-mesh, further k-points of its own for the field's response): 11 min on 16 vCPUs (AMD EPYC).", "pydefect, finite-size charge corrections, 19 runs: 2 to 6 s each on 4 vCPUs, summing to 57 s.", "Its runs, timed or not, include those on the perfect crystal, and the semilocal search for the defect's structures."]}}